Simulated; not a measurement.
{"formula": "Ba3P4", "space_group": "Fdd2", "property": "Seebeck coefficient against doping and temperature", "of": {"carriers": "holes"}, "method": {"name": "Boltzmann equation at a constant relaxation time, on r²SCAN's bands with spin–orbit coupling and without rVV10", "program": "The DFT code and BoltzTraP2 26.3.1", "known_error": "In our tests on 18 doped crystals with gaps under 1 eV in r²SCAN, it missed 76 measured coefficients by 24 μV/K in the median, and nine in ten by under 100. Our checks add no k-points between the lines that a note describes, so a value can occasionally be off by several times what they show, above all where many bands cross near an edge, as in a supercell."}, "notes": ["The undoped values hang on the gap, and the coefficient above all on the assumption that electrons and holes have the same relaxation time. At 300 K they hold only for a perfect crystal, since a real one's defects can outnumber so few carriers.", "Each mass is that of one parabolic band with as many holes and the same conductivity or Seebeck coefficient. Those are of the holes alone, and count the undoped crystal's own among them.", "The values without an axis are for grains of all orientations side by side.", "While one sign of carrier conducts, the coefficient depends on how the relaxation time changes with energy, and not on its length. The second set of values has scattering in proportion to the density of states, which in doped crystals missed measurements by more, nearly always falling short, and sometimes had the wrong sign.", "Doping only moves the Fermi level in the static crystal's bands, which is crude at 10²¹ per cm³. Phonon drag and polarons are left out, and whether the crystal can be so doped or so heated isn't calculated."], "caution": "Some of these results are doubtful; see the notes after them.", "values": {"net_doping_per_cm3": [1e+18, 1e+19, 1e+20, 1e+21], "seebeck_coefficient_microvolt_per_K": {"300 K": [480, 286, 120, 71], "600 K": [577, 413, 233, 116], "900 K": [-102, 368, 308, 149]}, "seebeck_coefficient_with_scattering_by_density_of_states_microvolt_per_K": {"300 K": [426, 232, 65, -35], "600 K": [488, 321, 133, -8], "900 K": [-123, 268, 196, 34]}, "seebeck_coefficient_by_axis_microvolt_per_K": {"a": {"300 K": [487, 293, 134, 94], "600 K": [610, 448, 269, 137], "900 K": [38, 432, 335, 162]}, "b": {"300 K": [477, 281, 110, 34], "600 K": [547, 385, 201, 88], "900 K": [-210, 301, 278, 134]}, "c": {"300 K": [478, 284, 117, 56], "600 K": [572, 404, 222, 104], "900 K": [-137, 350, 296, 141]}}, "conductivity_over_relaxation_time_1e18_per_ohm_m_s": {"300 K": [0.029, 0.29, 2.6, 15], "600 K": [0.022, 0.21, 2.0, 13], "900 K": [0.11, 0.18, 1.4, 11]}, "conductivity_over_relaxation_time_by_axis_1e18_per_ohm_m_s": {"a": {"300 K": [0.026, 0.26, 2.5, 22], "600 K": [0.024, 0.23, 2.2, 19], "900 K": [0.11, 0.21, 1.8, 16]}, "b": {"300 K": [0.033, 0.32, 2.9, 9.2], "600 K": [0.022, 0.21, 1.9, 8.6], "900 K": [0.11, 0.16, 1.2, 7.4]}, "c": {"300 K": [0.029, 0.28, 2.5, 13], "600 K": [0.021, 0.2, 1.8, 11], "900 K": [0.1, 0.16, 1.3, 8.8]}}, "undoped_seebeck_coefficient_microvolt_per_K": {"300 K": -108, "600 K": -161, "900 K": -195}, "undoped_seebeck_coefficient_with_scattering_by_density_of_states_microvolt_per_K": {"300 K": -146, "600 K": -156, "900 K": -196}, "undoped_seebeck_coefficient_by_axis_microvolt_per_K": {"a": {"300 K": -379, "600 K": -140, "900 K": -60}, "b": {"300 K": 15, "600 K": -210, "900 K": -291}, "c": {"300 K": 127, "600 K": -128, "900 K": -231}}, "undoped_conductivity_over_relaxation_time_1e18_per_ohm_m_s": {"300 K": 3.2e-06, "600 K": 0.0064, "900 K": 0.12}, "undoped_conductivity_over_relaxation_time_by_axis_1e18_per_ohm_m_s": {"a": {"300 K": 3.7e-06, "600 K": 0.007, "900 K": 0.12}, "b": {"300 K": 3.2e-06, "600 K": 0.0067, "900 K": 0.12}, "c": {"300 K": 2.6e-06, "600 K": 0.0056, "900 K": 0.11}}, "undoped_carriers_of_each_sign_per_cm3": {"300 K": 50000000000000.0, "600 K": 1.2e+17, "900 K": 2.5e+18}, "fermi_level_below_the_valence_band_top_eV": {"300 K": [-0.08, -0.02, 0.07, 0.22], "600 K": [-0.23, -0.11, 0.02, 0.19], "900 K": [-0.34, -0.24, -0.06, 0.15]}, "conductivity_mass_in_electron_masses": {"300 K": [0.97, 0.97, 1.1, 1.9], "600 K": [1.3, 1.3, 1.4, 2.2], "900 K": [1.9, 1.9, 2.0, 2.7]}, "seebeck_mass_in_electron_masses": {"300 K": [0.9, 0.91, 0.97, 2.4], "600 K": [1.2, 1.2, 1.4, 2.2], "900 K": [1.6, 1.6, 1.7, 2.0]}, "highest_power_factor_over_relaxation_time_1e10_W_per_m_K2_s": {"300 K": 7.3, "600 K": 17, "900 K": 24}, "doping_at_that_power_factor_per_cm3": {"300 K": 1e+21, "600 K": 1e+21, "900 K": 9e+20}, "seebeck_coefficient_at_that_power_factor_microvolt_per_K": {"300 K": 71, "600 K": 118, "900 K": 159}, "with_a_coefficient_of_at_least_100_microvolt_per_K": {"highest_power_factor_over_relaxation_time_1e10_W_per_m_K2_s": {"300 K": 3.8}, "doping_at_that_power_factor_per_cm3": {"300 K": 2e+20}, "seebeck_coefficient_at_that_power_factor_microvolt_per_K": {"300 K": 100}}, "gap_of_these_bands_eV": 0.67}, "structure": {"cell": {"a": 14.838, "b": 18.179, "c": 6.19}, "sites": [["Ba", "8a", 0, 0, 0], ["Ba", "16b", 0.0055, 0.1692, 0.4922], ["P", "16b", 0.0778, 0.4968, 0.0068], ["P", "16b", 0.097, 0.1729, 0.98]], "relaxed_in": "r²SCAN+rVV10", "starting_structure": "a measured one from the Crystallography Open Database"}, "ground_state": {"method": "r²SCAN+rVV10", "program": "dft", "energy_above_hull_meV_per_atom": 0, "magnetic_order": "none"}, "notes_on_the_results": {"notes": ["The undoped crystal's own electrons and holes change the coefficient by 10 μV/K or more up to 10¹⁸ per cm³ at 600 K and up to 10¹⁹ at 900 K, and the second set's often at heavier doping and lower temperature too. Those values, of which some even have their sign reversed, hang on the gap, and on giving electrons and holes the same relaxation time. r²SCAN usually makes a gap too narrow. HSE06 gives these bands a gap of 1.09 eV.", "The bands have a gap of 0.67 eV, against a gap of 0.67 eV without spin–orbit coupling.", "Within 0.3 eV of their top, the valence bands have maxima at Γ (one valley), at a point near k = (0.22, 1, 0.22) (4 valleys, 0.17 eV lower) and at a point near k = (0, 0.64, 0) (2 valleys, 0.28 eV lower). Here k is in the reciprocal axes of the conventional cell. Valleys with a barrier of under 15 meV between them count as one. Where two bands cross, the interpolation can make the crossing look like a valley.", "The sums count the calculated bands' states within 1.2 eV of the band edges, with BoltzTraP2's limit on the Fermi function's argument (fd._FD_XMAX) set to 60. For the second set, our script finds the mean squared velocity at each energy in bins of 0.005 meV, on up to eight randomly shifted k-meshes.", "BoltzTraP2 interpolated the bands from 698 k-points that symmetry leaves distinct, and misses further points near the edges by about 1 meV. The crystal's lattice planes lie up to 9.1 Å apart, so each k-point near a band edge was put on a line of 16 across the zone, at right angles to those planes. As a check, the sums were repeated with lines of half as many, and with a Fourier series that is smoother from one line to the next, each time with other random shifts. That changes the given tables of Seebeck coefficients and conductivities by 2% or less, with a coefficient's size taken as at least 86 μV/K and at most 500.", "The highest power factor is sought among the dopings of 10¹⁷ to 10²¹ per cm³ that give the coefficient the carriers' own sign, and leave the Fermi level within 0.5 eV of the gap. At 300 K it is still rising at one of those limits. At 300 K its coefficient is under 100 μV/K in size, so the carriers' own conduction of heat would leave a poor thermoelectric.", "The remaining notes are on the crystal's structure and ground state.", "At its size, the gap in r²SCAN+rVV10 is typically 20 to 40% too narrow, by our tests, and can be under half the real one."]}, "run_times": {"this_property": ["r²SCAN single point, 2 runs (14 atoms): 12 s (24 k-points) and 24 s (96 k-points) on 4 vCPUs (AMD EPYC).", "r²SCAN single point with band energies (14 atoms, 75 k-points, bands at 88 k-points): 23 s on 16 vCPUs (AMD EPYC).", "r²SCAN single point with band energies (14 atoms, 75 k-points, bands at 4 k-points): 16 s on 4 vCPUs (AMD EPYC).", "r²SCAN+SOC single point with band energies, 6 runs (14 atoms, 48 k-points): from 41 s (bands at 27 k-points) to 5.5 min (bands at 185 k-points) on 16 vCPUs, summing to 17 min.", "BoltzTraP2, band interpolation and Boltzmann transport, 3 runs (14 atoms, 20 bands): from 27 s (370 irreducible k-points) to 42 s (698 irreducible k-points) on 4 vCPUs (Intel Xeon), summing to 1.8 min.", "BoltzTraP2, band interpolation and search for valleys (14 atoms, 20 bands, 147 irreducible k-points): 3 s on 4 vCPUs (AMD EPYC).", "Together these used 4.8 vCPU-hours."]}}